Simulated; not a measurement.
{"formula": "LaYV2O8", "space_group": "I-4m2", "property": "band gap's change with temperature", "method": {"name": "the non-adiabatic theory of Allen, Heine and Cardona, with r²SCAN's electrons and harmonic phonons from displaced atoms in a supercell", "program": "VASP 6.6.1, with our DFT code for the Born charges and the electronic permittivity; UPET 0.3.1 for the learned potentials; phonopy 4.13.0 to test the phonons; and our own scripts for the force constants, the longest polar waves and Fröhlich's estimate", "known_error": "In our tests on tetrahedral group IV, III–V and II–VI semiconductors, 12 slopes near 300 K were typically 12% off measurement, mostly too gentle, and 15 zero-point shifts 40% off (most against the values in Miglio et al., arXiv:2011.12765), mostly too large in size, but other crystals may err far more: in LiH the method missed nearly all of the gap's measured fall from 0 to 300 K."}, "notes": ["Each shift, and each change of the cell, is from the static crystal, whose atoms are at rest. A band edge's shift is positive upward in energy. The edges' wave vectors are the ground state's, and a real or warm crystal may order its valleys otherwise. Excitons, spin–orbit coupling and the phonons' anharmonicity are left out.", "The phonons were calculated in one supercell, of 48 atoms and with one wave vector for its electrons, and interpolated to a mesh of 12×12×12, with a correction for longer polar waves.", "A broadening of the levels by 20 meV leaves the polar phonons' part of the slope unsure by about 20%, and usually too steep.", "The interpolation has the atoms' dipoles but not their quadrupoles, which overstates the piezoelectric coupling to sound, and can steepen the gap's fall by a few hundredths of a meV/K.", "r²SCAN puts the empty f bands of La too low, so its conduction edge may have more f character than the real one, and shift differently.", "Fröhlich's binding, αħω, is what the field of the polar phonons alone would give a carrier at its band edge, and is only for comparison. Its mass is the square of the mean of √m over directions and over the edge's bands, a polar phonon's energy from the edge.", "A band edge's k is in the reciprocal vectors of the cell that is given.", "The remaining notes are on the crystal's structure and ground state.", "In our tests on thirteen oxides of pentavalent V, the gap in r²SCAN was from 13% narrower than the measured one to 30% wider, and more often wider."], "caution": "Some of these results are doubtful; see the notes after them.", "values": {"slope_at_300_K_meV_per_K": null, "zero_point_shift_meV": null, "shift_at_300_K_meV": null, "change_from_0_to_300_K_meV": null, "band_gap_at_300_K_in_r²SCAN_eV": null, "by_vibrations_at_a_fixed_lattice": {"slope_at_300_K_meV_per_K": -0.55, "zero_point_shift_meV": -441, "shift_at_300_K_meV": -531}, "valence_edge_at_a_fixed_lattice": {"at": "the zone-boundary point k = (0.5, 0, 0.5)", "slope_at_300_K_meV_per_K": 0.39, "zero_point_shift_meV": 248, "shift_at_300_K_meV": 316}, "conduction_edge_at_a_fixed_lattice": {"at": "Γ", "slope_at_300_K_meV_per_K": -0.17, "zero_point_shift_meV": -193, "shift_at_300_K_meV": -216}, "frohlich_coupling": {"hole": 4.3, "electron": 2.9}, "frohlich_binding_meV": {"hole": 265, "electron": 179}, "frohlich_mass_m_e": {"hole": 2.8, "electron": 1.3}, "mean_electronic_permittivity": 4.0, "mean_static_permittivity": 11.7, "mean_polar_phonon_meV": 61, "mean_phonon_meV": 47, "rms_displacement_along_one_axis_pm": {"O": {"0 K": 6.2, "300 K": 10.2}, "V": {"0 K": 3.8, "300 K": 7.2}, "Y": {"0 K": 3.7, "300 K": 7.4}, "La": {"0 K": 3.2, "300 K": 7.1}}}, "structure": {"cell": {"a": 7.304, "c": 6.412}, "sites": [["La", "2a", 0, 0, 0], ["Y", "2c", 0, 0.5, 0.25], ["V", "2b", 0, 0, 0.5], ["V", "2d", 0, 0.5, 0.75], ["O", "8i", 0.1848, 0, 0.6645], ["O", "8i", 0.3242, 0, 0.0747]], "relaxed_in": "r²SCAN", "starting_structure": "a guess, made by putting other elements into another crystal's structure, and relaxing or resizing it with learned potentials"}, "ground_state": {"method": "r²SCAN", "program": "our DFT code", "energy_above_hull_meV_per_atom": 18, "band_gap_eV": 3.39, "magnetic_order": "none"}, "notes_on_the_results": {"notes": ["The thermal expansion is left out, since in the learned potential PET-MAD, which relaxes the structure in place of DFT, some modes change so steeply with strain that the approximation fails by 300 K, as it does near a soft mode or in a very anharmonic crystal.", "Taken at face value it gives a mean linear coefficient of 2.0 × 10⁻⁶/K.", "Without the expansion there are no totals, and the values at a fixed lattice aren't those of a real crystal.", "Halving that mesh moves the shifts at 0 and 300 K by 17 and 10 meV, and the slope by 0.03 meV/K.", "Another valley lies close to the valence edge, and may shift differently.", "In VASP's runs for the vibrations, the gap between the wave vectors of the ground state's edges is 3.36 eV before any shift."]}, "run_times": {"this_property": ["Our DFT code, r²SCAN single point (12 atoms, 4×4×4 k-mesh): 13 s on 4 vCPUs (Intel Xeon).", "Our DFT code, r²SCAN DFPT permittivity and Born charges with their ground state (12 atoms, 4×4×4 k-mesh, further k-points of its own for the field's response): 8 s on 16 vCPUs (AMD EPYC).", "The learned potential PET-MAD, relaxation, and quasi-harmonic phonons in supercells (12-atom unit cell): 92 s on 4 vCPUs (AMD EPYC).", "Our DFT code, r²SCAN single point with band energies, 2 runs (12 atoms, 4×4×4 k-mesh): 13 s (bands at 20 k-points) and 13 s (bands at 27 k-points) on 4 vCPUs (AMD EPYC)."]}}